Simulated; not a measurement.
{"formula": "Mg2TiIr5B2", "space_group": "P4/mbm", "property": "plasma frequency and Fermi velocity", "method": {"name": "r²SCAN", "program": "The DFT code and BoltzTraP2 26.3.1", "known_error": "In our tests on 28 metals, its plasma frequencies missed the measured ones by 13% in the median and were mostly too high, most of all in the magnets Fe and FeSn, at 1.7 and 2.6 times the measured."}, "notes": ["BoltzTraP2 interpolated the bands from 1380 irreducible k-points. The sums over the Fermi surface are at 300 K, without spin–orbit coupling. The plasma frequency is Drude's, unscreened. All electrons are taken to have one mean free path λ, which isn't calculated. Correlations that make electrons heavier are left out."], "structure": {"cell": {"a": 9.458, "c": 2.947}, "sites": [["Mg", "4g", 0.1771, 0.6771, 0], ["Ti", "2a", 0, 0, 0], ["Ir", "2c", 0, 0.5, 0.5], ["Ir", "8j", 0.071, 0.2164, 0.5], ["B", "4g", 0.3763, 0.8763, 0]], "relaxed_in": "r²SCAN", "starting_structure": "a calculated one from the Materials Project"}, "values": {"plasma_frequency_eV": 3.79, "rms_fermi_velocity_1e5_m_per_s": 5.67, "resistivity_times_mean_free_path_1e-16_ohm_m2": 21.8, "lowest_plasma_frequency_eV": 3.07, "highest_plasma_frequency_eV": 4.92, "resistivity_times_mean_free_path_along_best_axis_1e-16_ohm_m2": 13.8, "resistivity_times_mean_free_path_along_worst_axis_1e-16_ohm_m2": 30.5}, "ground_state": {"method": "r²SCAN", "program": "dft", "energy_above_hull_meV_per_atom": 8, "magnetic_order": "none"}, "notes_on_the_results": {"notes": ["The plasma frequency is 3.07 eV in the ab plane and 4.92 along c, with a root mean square of 3.79.", "The resistivity times λ is 30.5 × 10⁻¹⁶ Ω m² in the ab plane and 13.8 along c, with a harmonic mean of 21.8."]}, "run_times": {"this_property": ["r²SCAN single point with band energies, 10 runs (20 atoms, 162 k-points): from 10 s (bands at 45 k-points) to 44 s (bands at 690 k-points) on 16 vCPUs (AMD EPYC), summing to 4.7 min.", "BoltzTraP2, band interpolation and Boltzmann transport, 5 runs (20 atoms): from 3 s (8 bands, 45 irreducible k-points) to 18 s (10 bands, 1,380 irreducible k-points) on 4 vCPUs (AMD EPYC), summing to 41 s.", "Together these used 77 vCPU-minutes."]}}